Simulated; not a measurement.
{"material": "amorphous Al₀.₅In₀.₅O₁.₀₉N₀.₂₇ on GaN", "family": "amorphous insulators on GaN and silicon carbide", "design": {"channel": "GaN", "host": "In", "guest": "Al", "share": 0.5, "nitrogen": 0.2}, "what": "one periodic stack of amorphous Al₀.₅In₀.₅O₁.₀₉N₀.₂₇ and GaN(0001), with two interfaces", "formula": "Al27Ga120In27H18N136O66", "method": "Quenched from the melt with the learned potential PET-MAD, and partly relaxed in r²SCAN with the channel's inner planes held. The barriers use this stack's line-up, HSE06 edges for the channel, and dielectric-dependent PBE0 edges for the vibrating glass. The channel is two mirrored halves, whose backs are capped with hydrogen and face each other across a gap.", "check_against_measurements": {"summary": "Barriers for holes were compared with 18 photoemission values from three groups, mostly of simple oxides on GaN. A change of insulator within one group's values was 0.63 eV off, against 1.03 eV for predicting no change, but among the metal oxides alone it was hardly better than predicting no change. Barriers for electrons failed the same check (1.6 eV off, no better than no change), and oxynitrides, the interface's own dipole and the other properties are unchecked.", "properties": {"barrier for holes": {"bar": "missed, with an error in a change of 0.63 eV, where 0.5 was allowed and predicting no change gives 1.03", "least_change_taken_as_resolved": "0.65 eV"}}, "failed": {"barrier for electrons": "an error in a change of 1.63 eV, against a bar of 0.50 and 1.60 for predicting no change"}}, "known_limit": "Against 12 measured cases on GaN and SiC, ten of this method's conduction edges were within about 0.8 eV, as often high as low. MgO's was about 3 eV too low, and that of an oxide of Al and Ti 1.5 eV too high. So a change in the barrier for electrons between insulators was no better than predicting none.", "caveats": ["By our own rule, a cell is partly crystallised if its cations' strongest Bragg peak is over half a perfect crystal's. Glassy ones have 0.15 to 0.4 of it, and some lie between.", "The hybrid's gaps of these glasses can miss those of real films by about 2 eV either way. Silica's is 9.9 eV against a measured 8.9 (Afanas'ev and Stesmans, 2000), and MgO's barriers on GaN are 2.3 eV for holes and 0.1 for electrons, against a measured 1.2 and 2.8 (Supardan and colleagues, 2019)."], "against_photoemission": "This very pair wasn't compared. In the check's Al₂O₃ on GaN, the insulator's conduction edge over the channel's valence edge is 0.13 eV above the median of 3 series of measurements (whose values span 0.8 eV), and the barrier for holes is within 0.1 eV of the median of 2 series of measurements (whose values span 0.8 eV). In the check's Al₀.₆₄Ti₀.₃₆O₁.₆₈ on GaN, the insulator's conduction edge over the channel's valence edge is 1.55 eV above one group's measured value, and the barrier for holes is 0.66 eV above one group's measured value. Nitrogen moves the valence edge, and this design may miss by another amount.", "quench_ps": 13.8, "partly_crystallised": false, "strongest_bragg_peak_of_the_cations": 0.198, "barriers_ev": {"electrons": -0.873, "holes": 0.791}, "r2scan_gap_at_one_k_point_ev": 1.398, "largest_force_left_ev_angstrom": 0.055, "structure_from_learned_potential": {"lattice_angstrom": [[9.567, 5.524, 0.0], [-9.567, 5.524, 0.0], [0.0, 0.0, 47.285]], "sites_fractional": [["Ga", 0.9924, 0.494, 0.5923], ["Ga", 0.165, 0.836, 0.5921], ["Ga", 0.0011, 0.0024, 0.5945], ["Ga", 0.1697, 0.338, 0.5934], ["Ga", 0.3351, 0.67, 0.5897], ["Ga", 0.3368, 0.17, 0.5957], ["Ga", 0.5017, 0.5041, 0.5946], ["Ga", 0.662, 0.8356, 0.5952], ["Ga", 0.4998, 0.0052, 0.5941], ["Ga", 0.6672, 0.3354, 0.5934], ["Ga", 0.8321, 0.6695, 0.5944], ["Ga", 0.8321, 0.1657, 0.5924], ["N", 0.1612, 0.6643, 0.5799], ["N", 0.333, 0.0028, 0.5799], ["N", 0.1703, 0.1701, 0.5808], ["N", 0.3357, 0.5017, 0.5793], ["N", 0.5012, 0.8403, 0.5794], ["N", 0.5009, 0.3365, 0.5808], ["N", 0.6656, 0.6708, 0.5804], ["N", 0.8318, 0.9988, 0.5803], ["N", 0.6666, 0.1693, 0.5796], ["N", 0.831, 0.5025, 0.5798], ["N", 0.9977, 0.8345, 0.5797], ["N", 0.0009, 0.3332, 0.5793], ["Ga", 0.1653, 0.6663, 0.5383], ["Ga", 0.3338, 0.0009, 0.5388], ["Ga", 0.1674, 0.1667, 0.5393], ["Ga", 0.3339, 0.4993, 0.5383], ["Ga", 0.5017, 0.8354, 0.5383], ["Ga", 0.4997, 0.3335, 0.5392], ["Ga", 0.6663, 0.6674, 0.5392], ["Ga", 0.8331, 0.9992, 0.539], ["Ga", 0.6665, 0.1669, 0.5385], ["Ga", 0.8327, 0.5006, 0.5385], ["Ga", 0.9991, 0.8334, 0.5387], ["Ga", 0.0004, 0.3331, 0.5383], ["N", 0.0, 0.5, 0.5249], ["N", 0.1667, 0.8333, 0.5249], ["N", 0.0, 0.0, 0.5249], ["N", 0.1667, 0.3333, 0.5249], ["N", 0.3333, 0.6667, 0.5249], ["N", 0.3333, 0.1667, 0.5249], ["N", 0.5, 0.5, 0.5249], ["N", 0.6667, 0.8333, 0.5249], ["N", 0.5, 0.0, 0.5249], ["N", 0.6667, 0.3333, 0.5249], ["N", 0.8333, 0.6667, 0.5249], ["N", 0.8333, 0.1667, 0.5249], ["Ga", 0.0, 0.5, 0.4835], ["Ga", 0.1667, 0.8333, 0.4835], ["Ga", 0.0, 0.0, 0.4835], ["Ga", 0.1667, 0.3333, 0.4835], ["Ga", 0.3333, 0.6667, 0.4835], ["Ga", 0.3333, 0.1667, 0.4835], ["Ga", 0.5, 0.5, 0.4835], ["Ga", 0.6667, 0.8333, 0.4835], ["Ga", 0.5, 0.0, 0.4835], ["Ga", 0.6667, 0.3333, 0.4835], ["Ga", 0.8333, 0.6667, 0.4835], ["Ga", 0.8333, 0.1667, 0.4835], ["N", 0.1667, 0.6667, 0.47], ["N", 0.3333, 1.0, 0.47], ["N", 0.1667, 0.1667, 0.47], ["N", 0.3333, 0.5, 0.47], ["N", 0.5, 0.8333, 0.47], ["N", 0.5, 0.3333, 0.47], ["N", 0.6667, 0.6667, 0.47], ["N", 0.8333, 1.0, 0.47], ["N", 0.6667, 0.1667, 0.47], ["N", 0.8333, 0.5, 0.47], ["N", 0.0, 0.8333, 0.47], ["N", 1.0, 0.3333, 0.47], ["Ga", 0.1667, 0.6667, 0.4286], ["Ga", 0.3333, 1.0, 0.4286], ["Ga", 0.1667, 0.1667, 0.4286], ["Ga", 0.3333, 0.5, 0.4286], ["Ga", 0.5, 0.8333, 0.4286], ["Ga", 0.5, 0.3333, 0.4286], ["Ga", 0.6667, 0.6667, 0.4286], ["Ga", 0.8333, 1.0, 0.4286], ["Ga", 0.6667, 0.1667, 0.4286], ["Ga", 0.8333, 0.5, 0.4286], ["Ga", 0.0, 0.8333, 0.4286], ["Ga", 1.0, 0.3333, 0.4286], ["N", 0.0, 0.5, 0.4151], ["N", 0.1667, 0.8333, 0.4151], ["N", 0.0, 0.0, 0.4151], ["N", 0.1667, 0.3333, 0.4151], ["N", 0.3333, 0.6667, 0.4151], ["N", 0.3333, 0.1667, 0.4151], ["N", 0.5, 0.5, 0.4151], ["N", 0.6667, 0.8333, 0.4151], ["N", 0.5, 0.0, 0.4151], ["N", 0.6667, 0.3333, 0.4151], ["N", 0.8333, 0.6667, 0.4151], ["N", 0.8333, 0.1667, 0.4151], ["Ga", 0.0, 0.5, 0.3737], ["Ga", 0.1667, 0.8333, 0.3737], ["Ga", 0.0, 0.0, 0.3737], ["Ga", 0.1667, 0.3333, 0.3737], ["Ga", 0.3333, 0.6667, 0.3737], ["Ga", 0.3333, 0.1667, 0.3737], ["Ga", 0.5, 0.5, 0.3737], ["Ga", 0.6667, 0.8333, 0.3737], ["Ga", 0.5, 0.0, 0.3737], ["Ga", 0.6667, 0.3333, 0.3737], ["Ga", 0.8333, 0.6667, 0.3737], ["Ga", 0.8333, 0.1667, 0.3737], ["N", 0.1667, 0.6667, 0.3601], ["N", 0.3333, 1.0, 0.3601], ["N", 0.1667, 0.1667, 0.3601], ["N", 0.3333, 0.5, 0.3601], ["N", 0.5, 0.8333, 0.3601], ["N", 0.5, 0.3333, 0.3601], ["N", 0.6667, 0.6667, 0.3601], ["N", 0.8333, 1.0, 0.3601], ["N", 0.6667, 0.1667, 0.3601], ["N", 0.8333, 0.5, 0.3601], ["N", 0.0, 0.8333, 0.3601], ["N", 1.0, 0.3333, 0.3601], ["H", 0.3333, 1.0, 0.3386], ["H", 0.1667, 0.1667, 0.3386], ["H", 0.3333, 0.5, 0.3386], ["H", 0.5, 0.8333, 0.3386], ["H", 0.6667, 0.6667, 0.3386], ["H", 0.6667, 0.1667, 0.3386], ["H", 0.8333, 0.5, 0.3386], ["H", 0.0, 0.8333, 0.3386], ["H", 1.0, 0.3333, 0.3386], ["Ga", 0.0046, 0.5005, 0.0007], ["Ga", 0.1748, 0.833, 0.0025], ["Ga", 0.0027, 0.9922, 0.0017], ["Ga", 0.1705, 0.33, 0.0009], ["Ga", 0.341, 0.6604, 0.0007], ["Ga", 0.3346, 0.166, 0.9983], ["Ga", 0.5105, 0.5047, 0.0038], ["Ga", 0.6711, 0.8315, 0.0009], ["Ga", 0.5064, 0.9984, 0.9991], ["Ga", 0.6668, 0.3328, 0.997], ["Ga", 0.8381, 0.6643, 0.9971], ["Ga", 0.8392, 0.1667, 0.9992], ["N", 0.1725, 0.6634, 0.0145], ["N", 0.3421, 0.0038, 0.0131], ["N", 0.1686, 0.1623, 0.0141], ["N", 0.3363, 0.4942, 0.0147], ["N", 0.5038, 0.832, 0.0135], ["N", 0.5016, 0.3294, 0.0133], ["N", 0.68, 0.6732, 0.0153], ["N", 0.8383, 0.0002, 0.0134], ["N", 0.6713, 0.1679, 0.0122], ["N", 0.8348, 0.4969, 0.0123], ["N", 0.0041, 0.8269, 0.0141], ["N", 0.0036, 0.333, 0.0131], ["Ga", 0.1672, 0.6659, 0.0553], ["Ga", 0.3352, 0.0016, 0.0546], ["Ga", 0.1675, 0.1661, 0.055], ["Ga", 0.3334, 0.4993, 0.0555], ["Ga", 0.5004, 0.8334, 0.0548], ["Ga", 0.5003, 0.3317, 0.0545], ["Ga", 0.6695, 0.6684, 0.0556], ["Ga", 0.834, 0.0003, 0.0548], ["Ga", 0.6673, 0.1676, 0.054], ["Ga", 0.8327, 0.4998, 0.054], ["Ga", 0.9995, 0.8314, 0.055], ["Ga", 0.0002, 0.3331, 0.0547], ["N", 0.0, 0.5, 0.0685], ["N", 0.1667, 0.8333, 0.0685], ["N", 0.0, 0.0, 0.0685], ["N", 0.1667, 0.3333, 0.0685], ["N", 0.3333, 0.6667, 0.0685], ["N", 0.3333, 0.1667, 0.0685], ["N", 0.5, 0.5, 0.0685], ["N", 0.6667, 0.8333, 0.0685], ["N", 0.5, 0.0, 0.0685], ["N", 0.6667, 0.3333, 0.0685], ["N", 0.8333, 0.6667, 0.0685], ["N", 0.8333, 0.1667, 0.0685], ["Ga", 0.0, 0.5, 0.1099], ["Ga", 0.1667, 0.8333, 0.1099], ["Ga", 0.0, 0.0, 0.1099], ["Ga", 0.1667, 0.3333, 0.1099], ["Ga", 0.3333, 0.6667, 0.1099], ["Ga", 0.3333, 0.1667, 0.1099], ["Ga", 0.5, 0.5, 0.1099], ["Ga", 0.6667, 0.8333, 0.1099], ["Ga", 0.5, 0.0, 0.1099], ["Ga", 0.6667, 0.3333, 0.1099], ["Ga", 0.8333, 0.6667, 0.1099], ["Ga", 0.8333, 0.1667, 0.1099], ["N", 0.1667, 0.6667, 0.1234], ["N", 0.3333, 1.0, 0.1234], ["N", 0.1667, 0.1667, 0.1234], ["N", 0.3333, 0.5, 0.1234], ["N", 0.5, 0.8333, 0.1234], ["N", 0.5, 0.3333, 0.1234], ["N", 0.6667, 0.6667, 0.1234], ["N", 0.8333, 1.0, 0.1234], ["N", 0.6667, 0.1667, 0.1234], ["N", 0.8333, 0.5, 0.1234], ["N", 0.0, 0.8333, 0.1234], ["N", 1.0, 0.3333, 0.1234], ["Ga", 0.1667, 0.6667, 0.1648], ["Ga", 0.3333, 1.0, 0.1648], ["Ga", 0.1667, 0.1667, 0.1648], ["Ga", 0.3333, 0.5, 0.1648], ["Ga", 0.5, 0.8333, 0.1648], ["Ga", 0.5, 0.3333, 0.1648], ["Ga", 0.6667, 0.6667, 0.1648], ["Ga", 0.8333, 1.0, 0.1648], ["Ga", 0.6667, 0.1667, 0.1648], ["Ga", 0.8333, 0.5, 0.1648], ["Ga", 0.0, 0.8333, 0.1648], ["Ga", 1.0, 0.3333, 0.1648], ["N", 0.0, 0.5, 0.1783], ["N", 0.1667, 0.8333, 0.1783], ["N", 0.0, 0.0, 0.1783], ["N", 0.1667, 0.3333, 0.1783], ["N", 0.3333, 0.6667, 0.1783], ["N", 0.3333, 0.1667, 0.1783], ["N", 0.5, 0.5, 0.1783], ["N", 0.6667, 0.8333, 0.1783], ["N", 0.5, 0.0, 0.1783], ["N", 0.6667, 0.3333, 0.1783], ["N", 0.8333, 0.6667, 0.1783], ["N", 0.8333, 0.1667, 0.1783], ["Ga", 0.0, 0.5, 0.2197], ["Ga", 0.1667, 0.8333, 0.2197], ["Ga", 0.0, 0.0, 0.2197], ["Ga", 0.1667, 0.3333, 0.2197], ["Ga", 0.3333, 0.6667, 0.2197], ["Ga", 0.3333, 0.1667, 0.2197], ["Ga", 0.5, 0.5, 0.2197], ["Ga", 0.6667, 0.8333, 0.2197], ["Ga", 0.5, 0.0, 0.2197], ["Ga", 0.6667, 0.3333, 0.2197], ["Ga", 0.8333, 0.6667, 0.2197], ["Ga", 0.8333, 0.1667, 0.2197], ["N", 0.1667, 0.6667, 0.2332], ["N", 0.3333, 1.0, 0.2332], ["N", 0.1667, 0.1667, 0.2332], ["N", 0.3333, 0.5, 0.2332], ["N", 0.5, 0.8333, 0.2332], ["N", 0.5, 0.3333, 0.2332], ["N", 0.6667, 0.6667, 0.2332], ["N", 0.8333, 1.0, 0.2332], ["N", 0.6667, 0.1667, 0.2332], ["N", 0.8333, 0.5, 0.2332], ["N", 0.0, 0.8333, 0.2332], ["N", 1.0, 0.3333, 0.2332], ["H", 0.3333, 1.0, 0.2548], ["H", 0.1667, 0.1667, 0.2548], ["H", 0.3333, 0.5, 0.2548], ["H", 0.5, 0.8333, 0.2548], ["H", 0.6667, 0.6667, 0.2548], ["H", 0.6667, 0.1667, 0.2548], ["H", 0.8333, 0.5, 0.2548], ["H", 0.0, 0.8333, 0.2548], ["H", 1.0, 0.3333, 0.2548], ["O", 0.1778, 0.3783, 0.7904], ["In", 0.2739, 0.0156, 0.8148], ["O", 0.5024, 0.7475, 0.8168], ["Al", 0.2043, 0.8085, 0.8943], ["Al", 0.1465, 0.499, 0.7714], ["O", 0.5546, 0.5408, 0.9673], ["O", 0.7819, 0.2063, 0.727], ["O", 0.6845, 0.2057, 0.6748], ["O", 0.8004, 0.5591, 0.895], ["N", 0.1849, 0.4171, 0.8993], ["In", 0.3709, 0.6075, 0.9121], ["Al", 0.749, 0.1068, 0.6931], ["O", 0.8181, 0.6685, 0.6333], ["O", 0.836, 0.8347, 0.9178], ["In", 0.9386, 0.9146, 0.8283], ["Al", 0.4437, 0.9964, 0.7126], ["In", 0.0484, 0.4553, 0.8728], ["N", 0.361, 0.3303, 0.7422], ["In", 0.789, 0.1213, 0.7696], ["O", 0.2444, 0.1012, 0.8562], ["O", 0.4845, 0.1534, 0.7319], ["O", 0.0384, 0.1245, 0.9155], ["O", 0.1465, 0.2879, 0.9623], ["O", 0.8439, 0.1845, 0.631], ["In", 0.5562, 0.9553, 0.8769], ["In", 0.3536, 0.0054, 0.9385], ["Al", 0.4009, 0.1374, 0.875], ["N", 0.3799, 0.2125, 0.7931], ["O", 0.0849, 0.6703, 0.873], ["O", 0.5203, 0.2156, 0.8464], ["In", 0.6619, 0.5138, 0.6588], ["In", 0.1756, 0.6746, 0.7177], ["In", 0.016, 0.183, 0.6537], ["O", 0.1527, 0.1441, 0.686], ["In", 0.1755, 0.9931, 0.6566], ["Al", 0.9086, 0.6024, 0.8651], ["O", 0.9084, 0.3819, 0.9098], ["In", 0.2507, 0.2853, 0.8794], ["O", 0.5379, 0.3191, 0.6796], ["O", 0.4658, 0.7344, 0.873], ["O", 0.6471, 0.8389, 0.6346], ["Al", 0.8787, 0.7021, 0.7063], ["In", 0.8377, 0.4911, 0.9353], ["O", 0.5071, 0.0232, 0.6332], ["In", 0.0172, 0.3128, 0.933], ["O", 0.0005, 0.8553, 0.6864], ["O", 0.4699, 0.6598, 0.7396], ["In", 0.1396, 0.6508, 0.6483], ["N", 0.5757, 0.9444, 0.6988], ["O", 0.3212, 0.6315, 0.9625], ["O", 0.6676, 0.3839, 0.7556], ["O", 0.6316, 0.6257, 0.8465], ["O", 0.1763, 0.3561, 0.6328], ["O", 0.2827, 0.6782, 0.7809], ["O", 0.2348, 0.5698, 0.8357], ["Al", 0.4637, 0.3239, 0.8246], ["O", 0.7611, 0.764, 0.7996], ["In", 0.3543, 0.2553, 0.7004], ["N", 0.5457, 0.5854, 0.9167], ["Al", 0.5114, 0.1691, 0.6539], ["Al", 0.4794, 0.2701, 0.7588], ["O", 0.8128, 0.5258, 0.6927], ["In", 0.9592, 0.7811, 0.7689], ["N", 0.3646, 0.4133, 0.8407], ["Al", 0.1413, 0.1381, 0.9469], ["O", 0.6738, 0.8409, 0.961], ["O", 0.3381, 0.6787, 0.6284], ["N", 0.3202, 0.1658, 0.9568], ["Al", 0.7044, 0.2867, 0.8351], ["O", 0.657, 0.3427, 0.9575], ["Al", 0.6836, 0.6945, 0.943], ["N", 0.6215, 0.9071, 0.7649], ["O", 0.2101, 0.8258, 0.9644], ["O", 0.3763, 0.459, 0.6923], ["O", 0.8446, 0.0156, 0.6872], ["O", 0.1178, 0.8727, 0.916], ["O", 0.9664, 0.4333, 0.767], ["O", 0.6754, 0.3296, 0.6331], ["Al", 0.7484, 0.6149, 0.8182], ["O", 0.3721, 0.0381, 0.682], ["O", 0.5287, 0.9986, 0.959], ["In", 0.6549, 0.8148, 0.7195], ["Al", 0.828, 0.3157, 0.6494], ["In", 0.687, 0.3311, 0.7127], ["Al", 0.3529, 0.4886, 0.7279], ["Al", 0.8629, 0.128, 0.8422], ["N", 0.0075, 0.0069, 0.6343], ["N", 0.9933, 0.1447, 0.7482], ["O", 0.9674, 0.4774, 0.6326], ["O", 0.0317, 0.2832, 0.8429], ["O", 0.2487, 0.7078, 0.9167], ["N", 0.8438, 0.6724, 0.9566], ["In", 0.9917, 0.0097, 0.7149], ["Al", 0.3278, 0.7298, 0.817], ["O", 0.8954, 0.7162, 0.8419], ["O", 0.8625, 0.4349, 0.8502], ["N", 0.1903, 0.497, 0.734], ["N", 0.3859, 0.9793, 0.893], ["O", 0.0109, 0.7021, 0.7316], ["In", 0.3372, 0.522, 0.6549], ["Al", 0.6833, 0.9985, 0.9465], ["O", 0.4992, 0.5083, 0.6339], ["O", 0.0265, 0.9763, 0.9627], ["O", 0.8337, 0.1512, 0.9597], ["O", 0.6479, 0.4278, 0.8191], ["Al", 0.4327, 0.7836, 0.7568], ["Al", 0.4712, 0.6236, 0.845], ["In", 0.8244, 0.846, 0.6542], ["O", 0.9408, 0.2914, 0.6801], ["O", 0.3471, 0.8549, 0.7365], ["Al", 0.8721, 0.9883, 0.9008], ["O", 0.7138, 0.7002, 0.6881], ["O", 0.7509, 0.2616, 0.7993], ["O", 0.3378, 0.8823, 0.8279], ["Al", 0.6643, 0.8501, 0.798], ["O", 0.7159, 0.9993, 0.9095], ["O", 0.3587, 0.1616, 0.6347], ["Al", 0.1997, 0.3996, 0.8266], ["In", 0.007, 0.3178, 0.7234], ["In", 0.4828, 0.8542, 0.6578], ["O", 0.8615, 0.5958, 0.7911], ["In", 0.5988, 0.5041, 0.8826], ["Al", 0.8103, 0.4242, 0.7796], ["In", 0.483, 0.3689, 0.9401], ["O", 0.8878, 0.0057, 0.8633], ["O", 0.8093, 0.02, 0.8112], ["O", 0.7145, 0.1363, 0.8533], ["N", 0.2781, 0.6808, 0.6799], ["Al", 0.9722, 0.8333, 0.9376], ["In", 0.1851, 0.1994, 0.7721], ["N", 0.4384, 0.2924, 0.8969], ["Al", 0.1932, 0.6683, 0.9516], ["N", 0.0818, 0.9678, 0.794], ["O", 0.0269, 0.5178, 0.9605], ["O", 0.1604, 0.8292, 0.6312], ["O", 0.8453, 0.8069, 0.7346]]}, "structure_after_r2scan": {"lattice_angstrom": [[9.567, 5.524, 0.0], [-9.567, 5.524, 0.0], [0.0, 0.0, 47.285]], "sites_fractional": [["Ga", 0.9896, 0.4942, 0.5924], ["Ga", 0.1626, 0.8361, 0.5922], ["Ga", 0.998, 0.0026, 0.5945], ["Ga", 0.1667, 0.338, 0.5931], ["Ga", 0.3322, 0.6703, 0.5899], ["Ga", 0.3336, 0.1695, 0.5954], ["Ga", 0.4989, 0.5039, 0.5942], ["Ga", 0.6588, 0.8355, 0.5951], ["Ga", 0.4973, 0.0055, 0.594], ["Ga", 0.6642, 0.3356, 0.5931], ["Ga", 0.8293, 0.6698, 0.5942], ["Ga", 0.8292, 0.1659, 0.5922], ["N", 0.1587, 0.6645, 0.58], ["N", 0.3305, 0.0024, 0.5798], ["N", 0.1676, 0.1702, 0.5808], ["N", 0.3331, 0.5023, 0.5793], ["N", 0.4982, 0.8402, 0.5794], ["N", 0.498, 0.3362, 0.5806], ["N", 0.6631, 0.671, 0.5803], ["N", 0.8289, 0.9989, 0.5803], ["N", 0.664, 0.1694, 0.5794], ["N", 0.8286, 0.5029, 0.5797], ["N", 0.9955, 0.8349, 0.5798], ["N", 0.9983, 0.3336, 0.5792], ["Ga", 0.1649, 0.6663, 0.5383], ["Ga", 0.3335, 0.0009, 0.5387], ["Ga", 0.1671, 0.1668, 0.5392], ["Ga", 0.3337, 0.4994, 0.5382], ["Ga", 0.5014, 0.8355, 0.5384], ["Ga", 0.4994, 0.3335, 0.539], ["Ga", 0.6662, 0.6675, 0.5391], ["Ga", 0.8327, 0.9992, 0.539], ["Ga", 0.6661, 0.1669, 0.5385], ["Ga", 0.8323, 0.5007, 0.5385], ["Ga", 0.9988, 0.8335, 0.5387], ["Ga", 0.0001, 0.3333, 0.5382], ["N", 0.0, 0.5, 0.5249], ["N", 0.1667, 0.8333, 0.5249], ["N", 0.0, 0.0, 0.5249], ["N", 0.1667, 0.3333, 0.5249], ["N", 0.3333, 0.6667, 0.5249], ["N", 0.3333, 0.1667, 0.5249], ["N", 0.5, 0.5, 0.5249], ["N", 0.6667, 0.8333, 0.5249], ["N", 0.5, 0.0, 0.5249], ["N", 0.6667, 0.3333, 0.5249], ["N", 0.8333, 0.6667, 0.5249], ["N", 0.8333, 0.1667, 0.5249], ["Ga", 0.0, 0.5, 0.4835], ["Ga", 0.1667, 0.8333, 0.4835], ["Ga", 0.0, 0.0, 0.4835], ["Ga", 0.1667, 0.3333, 0.4835], ["Ga", 0.3333, 0.6667, 0.4835], ["Ga", 0.3333, 0.1667, 0.4835], ["Ga", 0.5, 0.5, 0.4835], ["Ga", 0.6667, 0.8333, 0.4835], ["Ga", 0.5, 0.0, 0.4835], ["Ga", 0.6667, 0.3333, 0.4835], ["Ga", 0.8333, 0.6667, 0.4835], ["Ga", 0.8333, 0.1667, 0.4835], ["N", 0.1667, 0.6667, 0.47], ["N", 0.3333, 1.0, 0.47], ["N", 0.1667, 0.1667, 0.47], ["N", 0.3333, 0.5, 0.47], ["N", 0.5, 0.8333, 0.47], ["N", 0.5, 0.3333, 0.47], ["N", 0.6667, 0.6667, 0.47], ["N", 0.8333, 1.0, 0.47], ["N", 0.6667, 0.1667, 0.47], ["N", 0.8333, 0.5, 0.47], ["N", 0.0, 0.8333, 0.47], ["N", 1.0, 0.3333, 0.47], ["Ga", 0.1667, 0.6667, 0.4286], ["Ga", 0.3333, 1.0, 0.4286], ["Ga", 0.1667, 0.1667, 0.4286], ["Ga", 0.3333, 0.5, 0.4286], ["Ga", 0.5, 0.8333, 0.4286], ["Ga", 0.5, 0.3333, 0.4286], ["Ga", 0.6667, 0.6667, 0.4286], ["Ga", 0.8333, 1.0, 0.4286], ["Ga", 0.6667, 0.1667, 0.4286], ["Ga", 0.8333, 0.5, 0.4286], ["Ga", 0.0, 0.8333, 0.4286], ["Ga", 1.0, 0.3333, 0.4286], ["N", 0.0, 0.5, 0.4151], ["N", 0.1667, 0.8333, 0.4151], ["N", 0.0, 0.0, 0.4151], ["N", 0.1667, 0.3333, 0.4151], ["N", 0.3333, 0.6667, 0.4151], ["N", 0.3333, 0.1667, 0.4151], ["N", 0.5, 0.5, 0.4151], ["N", 0.6667, 0.8333, 0.4151], ["N", 0.5, 0.0, 0.4151], ["N", 0.6667, 0.3333, 0.4151], ["N", 0.8333, 0.6667, 0.4151], ["N", 0.8333, 0.1667, 0.4151], ["Ga", 0.0, 0.5, 0.3737], ["Ga", 0.1667, 0.8333, 0.3737], ["Ga", 0.0, 0.0, 0.3737], ["Ga", 0.1667, 0.3333, 0.3737], ["Ga", 0.3333, 0.6667, 0.3737], ["Ga", 0.3333, 0.1667, 0.3737], ["Ga", 0.5, 0.5, 0.3737], ["Ga", 0.6667, 0.8333, 0.3737], ["Ga", 0.5, 0.0, 0.3737], ["Ga", 0.6667, 0.3333, 0.3737], ["Ga", 0.8333, 0.6667, 0.3737], ["Ga", 0.8333, 0.1667, 0.3737], ["N", 0.1667, 0.6667, 0.3601], ["N", 0.3333, 1.0, 0.3601], ["N", 0.1667, 0.1667, 0.3601], ["N", 0.3333, 0.5, 0.3601], ["N", 0.5, 0.8333, 0.3601], ["N", 0.5, 0.3333, 0.3601], ["N", 0.6667, 0.6667, 0.3601], ["N", 0.8333, 1.0, 0.3601], ["N", 0.6667, 0.1667, 0.3601], ["N", 0.8333, 0.5, 0.3601], ["N", 0.0, 0.8333, 0.3601], ["N", 1.0, 0.3333, 0.3601], ["H", 0.3333, 1.0, 0.3386], ["H", 0.1667, 0.1667, 0.3386], ["H", 0.3333, 0.5, 0.3386], ["H", 0.5, 0.8333, 0.3386], ["H", 0.6667, 0.6667, 0.3386], ["H", 0.6667, 0.1667, 0.3386], ["H", 0.8333, 0.5, 0.3386], ["H", 0.0, 0.8333, 0.3386], ["H", 1.0, 0.3333, 0.3386], ["Ga", 0.0027, 0.5, 0.0007], ["Ga", 0.1736, 0.833, 0.0023], ["Ga", 0.0009, 0.9915, 0.0015], ["Ga", 0.1687, 0.329, 0.0008], ["Ga", 0.3389, 0.6597, 0.0003], ["Ga", 0.3329, 0.1654, 0.9981], ["Ga", 0.5088, 0.5039, 0.0033], ["Ga", 0.6691, 0.8307, 0.0008], ["Ga", 0.5047, 0.9978, 0.9989], ["Ga", 0.6649, 0.332, 0.997], ["Ga", 0.8358, 0.6638, 0.997], ["Ga", 0.8374, 0.166, 0.9992], ["N", 0.1712, 0.6633, 0.0143], ["N", 0.341, 0.0034, 0.013], ["N", 0.167, 0.1614, 0.014], ["N", 0.3348, 0.4937, 0.0145], ["N", 0.5019, 0.8311, 0.0134], ["N", 0.5002, 0.329, 0.0132], ["N", 0.6778, 0.6723, 0.015], ["N", 0.8368, 0.9994, 0.0133], ["N", 0.6698, 0.1673, 0.0121], ["N", 0.833, 0.4965, 0.0122], ["N", 0.0028, 0.8266, 0.0139], ["N", 0.0022, 0.3325, 0.013], ["Ga", 0.1672, 0.6659, 0.0552], ["Ga", 0.3352, 0.0016, 0.0546], ["Ga", 0.1673, 0.166, 0.055], ["Ga", 0.3331, 0.4992, 0.0554], ["Ga", 0.5001, 0.8333, 0.0548], ["Ga", 0.5, 0.3317, 0.0545], ["Ga", 0.6694, 0.6684, 0.0554], ["Ga", 0.8337, 0.0001, 0.0548], ["Ga", 0.667, 0.1675, 0.0539], ["Ga", 0.8325, 0.4997, 0.054], ["Ga", 0.9993, 0.8314, 0.0549], ["Ga", 0.0, 0.3332, 0.0547], ["N", 0.0, 0.5, 0.0685], ["N", 0.1667, 0.8333, 0.0685], ["N", 0.0, 0.0, 0.0685], ["N", 0.1667, 0.3333, 0.0685], ["N", 0.3333, 0.6667, 0.0685], ["N", 0.3333, 0.1667, 0.0685], ["N", 0.5, 0.5, 0.0685], ["N", 0.6667, 0.8333, 0.0685], ["N", 0.5, 0.0, 0.0685], ["N", 0.6667, 0.3333, 0.0685], ["N", 0.8333, 0.6667, 0.0685], ["N", 0.8333, 0.1667, 0.0685], ["Ga", 0.0, 0.5, 0.1099], ["Ga", 0.1667, 0.8333, 0.1099], ["Ga", 0.0, 0.0, 0.1099], ["Ga", 0.1667, 0.3333, 0.1099], ["Ga", 0.3333, 0.6667, 0.1099], ["Ga", 0.3333, 0.1667, 0.1099], ["Ga", 0.5, 0.5, 0.1099], ["Ga", 0.6667, 0.8333, 0.1099], ["Ga", 0.5, 0.0, 0.1099], ["Ga", 0.6667, 0.3333, 0.1099], ["Ga", 0.8333, 0.6667, 0.1099], ["Ga", 0.8333, 0.1667, 0.1099], ["N", 0.1667, 0.6667, 0.1234], ["N", 0.3333, 1.0, 0.1234], ["N", 0.1667, 0.1667, 0.1234], ["N", 0.3333, 0.5, 0.1234], ["N", 0.5, 0.8333, 0.1234], ["N", 0.5, 0.3333, 0.1234], ["N", 0.6667, 0.6667, 0.1234], ["N", 0.8333, 1.0, 0.1234], ["N", 0.6667, 0.1667, 0.1234], ["N", 0.8333, 0.5, 0.1234], ["N", 0.0, 0.8333, 0.1234], ["N", 1.0, 0.3333, 0.1234], ["Ga", 0.1667, 0.6667, 0.1648], ["Ga", 0.3333, 1.0, 0.1648], ["Ga", 0.1667, 0.1667, 0.1648], ["Ga", 0.3333, 0.5, 0.1648], ["Ga", 0.5, 0.8333, 0.1648], ["Ga", 0.5, 0.3333, 0.1648], ["Ga", 0.6667, 0.6667, 0.1648], ["Ga", 0.8333, 1.0, 0.1648], ["Ga", 0.6667, 0.1667, 0.1648], ["Ga", 0.8333, 0.5, 0.1648], ["Ga", 0.0, 0.8333, 0.1648], ["Ga", 1.0, 0.3333, 0.1648], ["N", 0.0, 0.5, 0.1783], ["N", 0.1667, 0.8333, 0.1783], ["N", 0.0, 0.0, 0.1783], ["N", 0.1667, 0.3333, 0.1783], ["N", 0.3333, 0.6667, 0.1783], ["N", 0.3333, 0.1667, 0.1783], ["N", 0.5, 0.5, 0.1783], ["N", 0.6667, 0.8333, 0.1783], ["N", 0.5, 0.0, 0.1783], ["N", 0.6667, 0.3333, 0.1783], ["N", 0.8333, 0.6667, 0.1783], ["N", 0.8333, 0.1667, 0.1783], ["Ga", 0.0, 0.5, 0.2197], ["Ga", 0.1667, 0.8333, 0.2197], ["Ga", 0.0, 0.0, 0.2197], ["Ga", 0.1667, 0.3333, 0.2197], ["Ga", 0.3333, 0.6667, 0.2197], ["Ga", 0.3333, 0.1667, 0.2197], ["Ga", 0.5, 0.5, 0.2197], ["Ga", 0.6667, 0.8333, 0.2197], ["Ga", 0.5, 0.0, 0.2197], ["Ga", 0.6667, 0.3333, 0.2197], ["Ga", 0.8333, 0.6667, 0.2197], ["Ga", 0.8333, 0.1667, 0.2197], ["N", 0.1667, 0.6667, 0.2332], ["N", 0.3333, 1.0, 0.2332], ["N", 0.1667, 0.1667, 0.2332], ["N", 0.3333, 0.5, 0.2332], ["N", 0.5, 0.8333, 0.2332], ["N", 0.5, 0.3333, 0.2332], ["N", 0.6667, 0.6667, 0.2332], ["N", 0.8333, 1.0, 0.2332], ["N", 0.6667, 0.1667, 0.2332], ["N", 0.8333, 0.5, 0.2332], ["N", 0.0, 0.8333, 0.2332], ["N", 1.0, 0.3333, 0.2332], ["H", 0.3333, 1.0, 0.2548], ["H", 0.1667, 0.1667, 0.2548], ["H", 0.3333, 0.5, 0.2548], ["H", 0.5, 0.8333, 0.2548], ["H", 0.6667, 0.6667, 0.2548], ["H", 0.6667, 0.1667, 0.2548], ["H", 0.8333, 0.5, 0.2548], ["H", 0.0, 0.8333, 0.2548], ["H", 1.0, 0.3333, 0.2548], ["O", 0.1693, 0.3809, 0.7904], ["In", 0.2644, 0.0171, 0.8143], ["O", 0.4971, 0.7548, 0.8168], ["Al", 0.1962, 0.8058, 0.8939], ["Al", 0.1379, 0.5008, 0.7713], ["O", 0.5485, 0.5388, 0.9666], ["O", 0.7734, 0.2083, 0.727], ["O", 0.6765, 0.2071, 0.6747], ["O", 0.7893, 0.5545, 0.8946], ["N", 0.1777, 0.4164, 0.8995], ["In", 0.3649, 0.6068, 0.9125], ["Al", 0.7411, 0.1086, 0.6931], ["O", 0.8119, 0.6702, 0.6332], ["O", 0.8289, 0.8337, 0.9175], ["In", 0.9331, 0.9158, 0.8288], ["Al", 0.4343, 0.9978, 0.7125], ["In", 0.0377, 0.4519, 0.8739], ["N", 0.3528, 0.3341, 0.742], ["In", 0.7801, 0.1239, 0.7696], ["O", 0.2316, 0.0947, 0.8561], ["O", 0.475, 0.1561, 0.7314], ["O", 0.0357, 0.1227, 0.9151], ["O", 0.1436, 0.2869, 0.9622], ["O", 0.8381, 0.1854, 0.6308], ["In", 0.5503, 0.9557, 0.8774], ["In", 0.3497, 0.0045, 0.9381], ["Al", 0.3903, 0.1336, 0.8746], ["N", 0.3703, 0.2137, 0.7927], ["O", 0.0763, 0.6669, 0.8723], ["O", 0.5075, 0.2089, 0.8454], ["In", 0.6562, 0.5157, 0.6588], ["In", 0.1663, 0.6778, 0.7181], ["In", 0.0104, 0.185, 0.6537], ["O", 0.1449, 0.1463, 0.686], ["In", 0.1681, 0.9933, 0.6567], ["Al", 0.899, 0.5999, 0.8648], ["O", 0.8991, 0.3782, 0.9103], ["In", 0.24, 0.2815, 0.8796], ["O", 0.53, 0.3207, 0.6792], ["O", 0.4593, 0.7368, 0.8738], ["O", 0.6406, 0.8398, 0.6345], ["Al", 0.8699, 0.7041, 0.7065], ["In", 0.8313, 0.4912, 0.935], ["O", 0.5015, 0.0246, 0.6331], ["In", 0.0138, 0.3145, 0.9334], ["O", 0.9926, 0.8577, 0.6866], ["O", 0.461, 0.6637, 0.739], ["In", 0.1318, 0.65, 0.6489], ["N", 0.5672, 0.9467, 0.6988], ["O", 0.317, 0.6324, 0.962], ["O", 0.6586, 0.3859, 0.7555], ["O", 0.6164, 0.6269, 0.8456], ["O", 0.1702, 0.357, 0.6325], ["O", 0.275, 0.6796, 0.7806], ["O", 0.2456, 0.5757, 0.8359], ["Al", 0.4533, 0.3223, 0.8247], ["O", 0.7541, 0.7671, 0.7995], ["In", 0.3471, 0.2587, 0.7002], ["N", 0.5394, 0.5842, 0.9162], ["Al", 0.5043, 0.1706, 0.6537], ["Al", 0.4701, 0.2724, 0.7586], ["O", 0.8051, 0.5277, 0.6928], ["In", 0.9442, 0.7813, 0.7693], ["N", 0.3542, 0.4079, 0.841], ["Al", 0.138, 0.1373, 0.9467], ["O", 0.6697, 0.8399, 0.9609], ["O", 0.3307, 0.6787, 0.6286], ["N", 0.3163, 0.1638, 0.9566], ["Al", 0.6939, 0.2857, 0.8352], ["O", 0.6528, 0.3419, 0.9575], ["Al", 0.677, 0.6928, 0.9426], ["N", 0.6144, 0.9102, 0.7647], ["O", 0.2075, 0.8267, 0.9642], ["O", 0.3685, 0.4618, 0.692], ["O", 0.8359, 0.0162, 0.6877], ["O", 0.1084, 0.8683, 0.9155], ["O", 0.9579, 0.4367, 0.7673], ["O", 0.6692, 0.3299, 0.6328], ["Al", 0.7356, 0.616, 0.8185], ["O", 0.3636, 0.0393, 0.6817], ["O", 0.5251, 0.9973, 0.9587], ["In", 0.6473, 0.8182, 0.7194], ["Al", 0.8206, 0.3155, 0.6493], ["In", 0.6785, 0.3328, 0.7127], ["Al", 0.3444, 0.4921, 0.7276], ["Al", 0.8552, 0.1296, 0.8422], ["N", 0.0017, 0.0083, 0.6343], ["N", 0.9851, 0.1473, 0.7481], ["O", 0.9605, 0.4771, 0.6326], ["O", 0.0238, 0.2862, 0.8428], ["O", 0.2385, 0.7041, 0.9163], ["N", 0.838, 0.6717, 0.9564], ["In", 0.9847, 0.0118, 0.7153], ["Al", 0.3229, 0.7343, 0.8164], ["O", 0.8824, 0.7147, 0.8424], ["O", 0.8542, 0.4326, 0.8501], ["N", 0.1809, 0.4992, 0.7338], ["N", 0.3779, 0.9771, 0.8929], ["O", 0.0012, 0.7054, 0.7319], ["In", 0.3328, 0.5225, 0.6543], ["Al", 0.6802, 0.9982, 0.9464], ["O", 0.4936, 0.5072, 0.6334], ["O", 0.0218, 0.9757, 0.9624], ["O", 0.831, 0.1504, 0.9598], ["O", 0.6382, 0.4283, 0.8204], ["Al", 0.4256, 0.7875, 0.7566], ["Al", 0.4538, 0.6239, 0.8449], ["In", 0.8179, 0.8479, 0.6543], ["O", 0.9324, 0.2914, 0.6799], ["O", 0.3387, 0.8584, 0.7367], ["Al", 0.867, 0.9885, 0.9008], ["O", 0.7047, 0.7008, 0.6877], ["O", 0.7393, 0.2623, 0.799], ["O", 0.3246, 0.8819, 0.8273], ["Al", 0.6583, 0.8548, 0.798], ["O", 0.7118, 0.0006, 0.9094], ["O", 0.3518, 0.1614, 0.6343], ["Al", 0.1932, 0.3998, 0.8268], ["In", 0.9985, 0.3195, 0.7233], ["In", 0.4741, 0.8557, 0.6581], ["O", 0.848, 0.5956, 0.7913], ["In", 0.5889, 0.5047, 0.8815], ["Al", 0.8009, 0.4258, 0.7797], ["In", 0.4778, 0.3666, 0.9395], ["O", 0.8814, 0.0078, 0.8633], ["O", 0.8038, 0.0244, 0.811], ["O", 0.706, 0.1359, 0.8533], ["N", 0.2716, 0.6865, 0.6805], ["Al", 0.9654, 0.8328, 0.9372], ["In", 0.1772, 0.2029, 0.772], ["N", 0.4309, 0.291, 0.8962], ["Al", 0.188, 0.6685, 0.9515], ["N", 0.0718, 0.9686, 0.7938], ["O", 0.0226, 0.5178, 0.9604], ["O", 0.1546, 0.8291, 0.6313], ["O", 0.8333, 0.8069, 0.7344]]}, "definitions": "The barrier for holes is the channel's valence edge less the insulator's, and that for electrons is the insulator's conduction edge less the channel's. By our own rule, the glass's valence edge passes over one filled level for every 20 anions, which in oxides usually puts it 0.2 to 0.7 eV under the highest, and with nitrogen can put it further. Its conduction edge passes over up to as many empty levels that are spread over fewer than ten atoms.", "run_times": ["r²SCAN and HSE06 on the channel's crystal (4 atoms): 11 s on 16 vCPUs (Intel Xeon).", "melt, quench and vibrations of the glass with PET-MAD, 6 runs (123 atoms): 1,478 to 2,687 s each on 4 vCPUs (AMD EPYC, Intel Xeon).", "r²SCAN relaxation of the glass in the DFT code, 6 runs (123 atoms): 149 to 577 s each on 16 vCPUs (Intel Xeon).", "levels of the glass in the DFT code, once with HSE06 and twice with dielectric-dependent PBE0, 6 runs (123 atoms): 332 to 1,679 s each on 16 vCPUs (Intel Xeon).", "melt and quench of the insulator on the channel with PET-MAD, 10 runs (304 atoms): 1,316 to 3,670 s each on 16 vCPUs (AMD EPYC).", "r²SCAN relaxation of the stack in the DFT code, 10 runs (394 atoms): 278 to 1,284 s each on 16 vCPUs (Intel Xeon)."]}